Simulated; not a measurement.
{"formula": "Ca2VN3", "space_group": "C2/c", "property": "quasiparticle band gap", "method": {"name": "G₀W₀ from r²SCAN with the DFT code's correction for the incomplete basis, without phonons or spin–orbit coupling", "program": "The DFT code, with the basis correction from", "known_error": "In our tests on 28 compounds of Ti, V or Cr, G₀W₀ from r²SCAN with the basis correction and the self-energy's diagonal alone missed 9 measured band gaps by 0.3 eV on average (by 6% in the median) and by 0.9 at worst, and was too wide in 7 and too narrow in 2. It lay from 0.27 eV below to 2.61 eV above the 19 measured optical gaps, which excitons can lower, and differed from them by 32% in the median. Spin–orbit coupling was included in 24 of those tests."}, "notes": ["Coordinates of k are in the reciprocal axes of the conventional cell."], "structure": {"cell": {"a": 5.579, "b": 10.386, "c": 11.581, "beta": 92.18}, "sites": [["Ca", "8f", 0.2287, 0.1127, 0.4229], ["Ca", "8f", 0.2409, 0.2029, 0.8526], ["V", "8f", 0.2338, 0.4999, 0.8378], ["N", "4e", 0, 0.0061, 0.25], ["N", "4e", 0, 0.5879, 0.25], ["N", "8f", 0.1777, 0.3371, 0.371], ["N", "8f", 0.2163, 0.0924, 0.0381]], "relaxed_in": "r²SCAN", "starting_structure": "a measured one from the Crystallography Open Database"}, "values": {"band_gap_eV": 2.71, "gap_type": "indirect", "valence_top_at": "near k = (0.12, 1, 0.12)", "conduction_bottom_at": "Γ", "least_direct_gap_eV": 2.78, "least_direct_gap_at": "Γ", "numerical_error_eV": 0.25, "quasiparticle_weight_at_valence_top": 0.74, "quasiparticle_weight_at_conduction_bottom": 0.74, "gap_between_the_same_states_in_r²SCAN_eV": 1.99, "gap_between_the_same_states_with_bare_exchange_eV": 10.9}, "ground_state": {"method": "r²SCAN", "program": "dft", "energy_above_hull_meV_per_atom": 0, "band_gap_eV": 1.99, "magnetic_order": "none"}, "notes_on_the_results": {"notes": ["On 24 k-points, with the screening and the empty bands cut off at 100 eV, G₀W₀'s gap is an unconverged 3.00 eV between the final edge states. Extrapolating the mesh, from 9 and 24 points, changes that by 0.00 eV. The DFT code's own correction for the incomplete basis, taken from two further runs on that finer mesh, one without it and one with it and with the program's own choice of bands and screening cutoff, changes it by −0.29 eV. An edge lies between the mesh's points, where the correction is interpolated. The numerical error is about ±0.25 eV, mostly from the basis. The basis's share of that error isn't measured for this crystal, but is taken as 40% of the correction, and at least 0.25 eV.", "The compact d levels of V converge very slowly with the basis in GW, so where they form a band edge, the gap rests on the DFT code's correction for that basis, and may be off by a few tenths of an eV. Its accuracy isn't established for V, where the error may be larger.", "As is usual, this G₀W₀ takes only the self-energy's diagonal, and linearises the quasiparticle equation. The weights Z are from the runs without the basis correction.", "The DFT code gives the quasiparticle levels and their correction for the basis, and our own scripts extrapolate them in k-points and interpolate them onto a denser mesh of k-points."]}, "run_times": {"this_property": ["G₀W₀@r²SCAN quasiparticle energies with their ground state (24 atoms, 9 k-points, 857 bands, 100 eV screening cutoff): 38 s on 4 vCPUs (AMD EPYC).", "G₀W₀@r²SCAN quasiparticle energies with their ground state (24 atoms, 24 k-points, 857 bands, 100 eV screening cutoff): 45 s on 16 vCPUs (AMD EPYC).", "r²SCAN single point with band energies (24 atoms, 30 k-points, bands at 9 k-points): 17 s on 4 vCPUs (AMD EPYC).", "G₀W₀@r²SCAN quasiparticle energies without the basis correction, with their ground state (24 atoms, 24 k-points, 857 bands, 100 eV screening cutoff): 4.5 min on 4 vCPUs (Intel Xeon).", "G₀W₀@r²SCAN quasiparticle energies with the basis correction, with their ground state (24 atoms, 24 k-points, 540 bands, 100 eV screening cutoff): 5.6 min on 4 vCPUs (Intel Xeon).", "Together these used 56 vCPU-minutes."]}}